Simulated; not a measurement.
{"formula": "Ca2PtO4", "space_group": "Pbam", "property": "electronic permittivity and Born charges", "method": {"name": "HSE06 perturbation theory, with the ions held, on the structure from r²SCAN", "program": "dft", "known_error": "In our tests of HSE06 on 19 crystals without moments, the electronic permittivity was typically 2% from the measured one, and at worst 35% too low."}, "notes": ["The indices and the reflectance, at normal incidence, hold well below the gap and above the vibrations, and the polarisability is by Clausius and Mossotti's relation. A single permittivity is a mean over directions, and the single index and the reflectance follow from the mean electronic permittivity. The principal indices are listed lowest first, and the birefringence is their spread.", "Tensors have x along a and y in the plane of a and b, and a Born tensor is that of the atom at its site's listed position, with a row for each direction of the field. An element's sites are numbered in the structure's order.", "The structure's stability wasn't tested in HSE06.", "The values leave out spin–orbit coupling.", "The remaining notes are on the crystal's structure and ground state.", "In our tests on compounds of Rh, Ir, Pd, Pt or Au with oxygen or a halogen, the gap in r²SCAN was typically 30 to 50% narrower than HSE06's, which may itself be too wide."], "caution": "Some of these results are doubtful; see the notes after them.", "values": {"electronic_permittivity": 4.47, "refractive_index": 2.11, "principal_refractive_indices": [1.958, 2.035, 2.333], "birefringence": 0.375, "reflectance_below_the_gap": 0.128, "electronic_polarisability_Å3_per_formula_unit": 11.2, "electronic_permittivity_tensor": [[3.84, 0, 0], [0, 4.14, 0], [0, 0, 5.44]], "born_charges_e": [{"site": "Ca", "mean": 2.46, "tensor": [[2.8, 0.28, 0], [0.67, 2.37, 0], [0, 0, 2.22]]}, {"site": "Pt", "mean": 2.97, "tensor": [[1.48, -0.38, 0], [-0.42, 2.63, 0], [0, 0, 4.81]]}, {"site": "O1", "mean": -1.93, "tensor": [[-1.72, -0.36, 0], [-0.38, -1.16, 0], [0, 0, -2.91]]}, {"site": "O2", "mean": -2.02, "tensor": [[-1.82, 0.39, 0], [0.49, -2.52, 0], [0, 0, -1.71]]}]}, "structure": {"cell": {"a": 5.736, "b": 9.49, "c": 3.226}, "sites": [["Ca", "4g", 0.0781, 0.3154, 0], ["Pt", "2b", 0, 0, 0.5], ["O", "4g", 0.2127, 0.048, 0], ["O", "4h", 0.137, 0.8026, 0.5]], "relaxed_in": "r²SCAN", "starting_structure": "a calculated one from the Open Quantum Materials Database"}, "ground_state": {"method": "r²SCAN", "program": "dft", "energy_above_hull_meV_per_atom": 0, "magnetic_order": "none"}, "notes_on_the_results": {"notes": ["Where the gap without exact exchange is narrow or closed, as it is here, HSE06's electronic permittivity can be far off."]}, "run_times": {"this_property": ["HSE06 single point (14 atoms, 24 k-points): 10 s on 16 vCPUs (Intel Xeon).", "HSE06 DFPT permittivity and Born charges with their ground state (14 atoms, 24 k-points, further k-points of its own for the field's response): 73 s on 16 vCPUs (Intel Xeon).", "Together these used 22 vCPU-minutes."]}}